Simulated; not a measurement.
{"material": "amorphous Sn₅₀Zn₃₄Al₁₆ oxide", "nominal_atomic_percent": {"Al": 6.2, "O": 61.24, "Sn": 19.38, "Zn": 13.18}, "how_its_cells_were_made": "The learned potential PET-MAD-S 1.6 cooled 6 melts of about 98 atoms (starting temperature 3200 to 3800 K) at 69 to 83 K/ps, with its pressure corrected to DFT's, to 45% of their starting temperature, and then to 300 K in a few ps. VASP, in r²SCAN+rVV10 without spin, then relaxed each glass's atoms and volume at 0 K. Springs kept the hot anions from pairing. So fast a quench leaves more disorder than a real glass has, and the composition may really crystallise or unmix.", "cell": "Number 1 of 6. One cell's values scatter about the glass's.", "atoms_in_the_cell": {"Al": 6, "O": 60, "Sn": 19, "Zn": 13}, "structure": {"method": "A learned potential's quench, last relaxed in r²SCAN+rVV10 by our DFT code.", "cubic_cell_side_angstrom": 10.554, "positions_angstrom": {"Al": [[9.24, 2.65, 7.0], [1.27, 4.68, 3.75], [1.78, 2.51, 1.93], [8.34, 7.95, 2.95], [3.81, 0.13, 1.3], [0.59, 2.19, 4.84]], "O": [[9.44, 9.95, 8.42], [7.42, 2.86, 6.94], [1.27, 7.49, 10.16], [2.35, 8.6, 4.76], [2.24, 9.78, 0.76], [10.54, 1.48, 6.43], [6.85, 3.73, 3.84], [1.43, 1.21, 8.94], [3.84, 8.64, 8.89], [9.33, 3.22, 5.12], [8.45, 4.58, 1.9], [3.68, 10.12, 6.41], [0.72, 8.23, 2.48], [4.77, 9.22, 3.69], [5.03, 3.35, 9.27], [10.25, 5.73, 4.02], [0.2, 0.47, 3.82], [3.58, 5.95, 10.39], [6.91, 7.02, 3.31], [9.04, 2.08, 8.76], [9.78, 4.31, 7.47], [9.35, 8.46, 4.27], [2.77, 3.63, 3.12], [2.67, 0.93, 2.51], [1.27, 3.92, 5.44], [1.39, 5.45, 2.09], [2.26, 4.1, 8.34], [1.35, 9.27, 7.27], [10.5, 5.29, 10.24], [7.33, 9.39, 2.61], [6.36, 8.88, 7.5], [2.6, 3.42, 0.61], [2.27, 6.06, 4.59], [4.72, 5.58, 3.32], [4.1, 1.21, 10.49], [10.39, 7.06, 6.32], [7.49, 5.71, 5.9], [8.1, 1.23, 2.94], [5.3, 6.0, 8.1], [4.63, 7.28, 5.93], [7.23, 1.95, 0.28], [9.57, 10.2, 0.77], [2.29, 6.53, 7.46], [8.93, 7.42, 1.37], [3.44, 7.26, 2.04], [0.38, 3.05, 3.15], [7.14, 9.47, 10.28], [6.34, 6.58, 0.66], [3.44, 1.86, 7.53], [0.59, 1.55, 0.95], [4.69, 9.2, 0.72], [2.22, 1.46, 5.13], [8.35, 7.03, 8.47], [5.09, 1.39, 4.9], [4.39, 4.05, 5.81], [6.24, 0.77, 8.29], [7.55, 10.51, 5.47], [5.28, 4.22, 1.23], [7.35, 4.44, 9.52], [5.52, 0.73, 2.08]], "Sn": [[2.76, 4.84, 6.53], [3.09, 2.55, 9.36], [3.91, 7.31, 4.06], [0.17, 6.67, 1.1], [0.75, 10.3, 2.01], [6.64, 7.02, 7.15], [8.71, 3.11, 3.17], [0.63, 7.59, 4.48], [6.97, 2.56, 8.9], [1.89, 0.66, 7.02], [6.61, 5.24, 2.48], [3.4, 5.1, 1.74], [5.52, 5.24, 9.88], [7.59, 0.21, 1.14], [3.12, 8.05, 0.13], [3.18, 8.28, 7.04], [9.47, 5.33, 5.83], [10.23, 0.78, 9.72], [6.26, 0.14, 3.93]], "Zn": [[9.19, 10.41, 4.61], [3.75, 2.72, 4.53], [7.84, 7.68, 10.25], [5.02, 0.97, 6.82], [3.21, 10.43, 4.39], [5.48, 9.68, 9.26], [10.21, 8.32, 7.78], [5.74, 8.13, 1.9], [1.6, 5.67, 9.23], [5.39, 2.34, 0.93], [6.33, 3.94, 5.72], [7.74, 10.21, 7.51], [9.03, 5.19, 9.08]]}}, "density": {"method": "The volume that VASP's r²SCAN+rVV10 gave after the learned potential's quench.", "known_error": "It was 4% from the measured density (root mean square) in 45 oxide glasses and dense films.", "g_per_cm3": 5.97}, "thermal_conductivity": {"method": "Calculated by the harmonic theory of Allen and Feldman, in r²SCAN+rVV10 without spin, by our plane-wave PAW DFT code. That relaxed the cell's atoms again at its volume, to 0.003 eV/Å, and found its force constants by perturbation theory, at 500 eV and Γ. They were interpolated to 4×4×4 wavevectors, with the long-ranged forces of the Born charges. A mode's diffusivity sums its couplings to the others by the heat flux, and we gave that sum's delta function a Gaussian's standard deviation of 1.2 meV, which is four spacings of the lower half of the modes. The modes have Bose–Einstein statistics, and the structure is frozen at every temperature. Anharmonicity, the long free paths of sound waves, any electrons' heat and a film's interfaces are left out.", "known_error": "It usually reads low, and it failed its check on films. For about 55 bulk oxide glasses at room temperature, it gave a median 0.8 of the measured value, and 0.65 to 1.1 for eight in ten. About a quarter of those were measured as diffusivities, which we multiplied by our own heat capacities. For 19 oxide and nitride films the median was 0.8 too, but that range was 0.5 to 1.6, and it predicted the changes between one laboratory's films no better than assuming none. In–Zn and In–Ga–Zn oxides read 0.45 to 0.75, and no oxide of Hf or Zr could be checked. Other temperatures are nearly unchecked, and the cold values can be much lower still, as Si₃N₄'s was at 100 K.", "at_300_k_w_per_m_k": 0.82, "along_x_y_and_z_at_300_k_w_per_m_k": [0.778, 0.885, 0.795], "by_temperature_w_per_m_k": {"100 K": 0.435, "150 K": 0.585, "200 K": 0.691, "250 K": 0.766, "300 K": 0.82, "400 K": 0.886, "500 K": 0.922, "600 K": 0.944}}, "dielectric_response": {"method": "Perturbation theory in r²SCAN+rVV10 by our DFT code, on a shifted 2×2×2 mesh, with the ions' part from the harmonic modes at Γ. One soft mode can dominate that part in a cell.", "known_error": "These weren't themselves checked against measurements. In 356 oxide cells both constants were a median 2% above those of a method in VASP, whose static constant erred by about 25% against measured oxides. That one was 1.6 to 1.8 times too high for five of nine films with much La or Zr, and only 0.4 to 0.6 of the four highest measured constants, those of Nb₂O₅, SrTa₂O₆, LaLuO₃ and a bismuth borate.", "electronic_dielectric_constant": 4.07, "static_dielectric_constant": 15.2, "mean_born_charges_e": {"Al": 2.97, "O": -2.04, "Sn": 3.98, "Zn": 2.21}}, "run_times": ["r²SCAN+rVV10 relaxation, perturbation theory with a field and Allen–Feldman sums in our DFT code (98 atoms): 603 s on 16 vCPUs (AMD EPYC)."]}